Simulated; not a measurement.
{"formula": "Ca2MgPd3Sb4", "space_group": "P-4m2", "property": "Bader charges", "method": {"name": "r²SCAN, with Bader's analysis of the density", "program": "our DFT code", "known_error": "In our tests on over 100 crystals, our DFT code's and VASP's mean charges of an element differed by 0.01 e in the median, and by about 0.3 e at most, in perchlorates, where our DFT code's match a calculation with all the electrons."}, "notes": ["Sites are numbered by element in the order of the structure's list, and are given only where an element's atoms differ by 0.05 e or more.", "A Bader charge is not an oxidation state: in a salt it's usually smaller, and in an alloy it also counts how the atoms share the space.", "Our own script averages the atoms' charges, and gives any maximum of the density on a bond between two like atoms of a non-metal or metalloid to those atoms.", "Electrons between the atoms, as in an electride, count as an atom's unless the density has a maximum there.", "The values leave out spin–orbit coupling."], "values": {"mean_charges_e": {"Ca": 1.46, "Mg": 1.59, "Pd": -0.78, "Sb": -0.55}, "charges_of_unlike_sites_e": {"Sb1": 0.05, "Sb2": 0.07, "Sb3": -1.15}, "mean_basin_volumes_Å3": {"Ca": 15.3, "Mg": 6.5, "Pd": 24.3, "Sb": 30.4}}, "structure": {"cell": {"a": 4.413, "c": 11.905}, "sites": [["Ca", "2g", 0, 0.5, 0.2498], ["Mg", "1a", 0, 0, 0], ["Pd", "1b", 0.5, 0.5, 0], ["Pd", "2g", 0, 0.5, 0.6345], ["Sb", "1c", 0.5, 0.5, 0.5], ["Sb", "1d", 0, 0, 0.5], ["Sb", "2g", 0, 0.5, 0.8549]], "relaxed_in": "r²SCAN", "starting_structure": "a calculated one from the Alexandria database"}, "ground_state": {"method": "r²SCAN", "program": "our DFT code", "energy_above_hull_meV_per_atom": 69, "magnetic_order": "none"}, "run_times": {"this_property": ["Our DFT code, r²SCAN single point with Bader charges (10 atoms, 384 k-points): 39 s on 4 vCPUs (AMD EPYC)."]}}